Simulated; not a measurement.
{"formula": "LaOCl", "space_group": "P4/nmm", "property": "the band gap in LAK, TASK, mTASK or HLE17, semilocal stand-ins for a hybrid", "method": {"name": "a meta-GGA made for gaps, starting from the crystal as relaxed in r²SCAN", "program": "VASP 6.6.1", "settings": {"functional": "mTASK"}, "run_in": "mTASK", "in_general": "Each meta-GGA is self-consistent on the ground state's structure and magnetic order, without spin–orbit coupling. Against measured gaps, our mean signed errors for s–p semiconductors and for insulators over 4.5 eV were: TASK +0.1 and −0.5 eV, mTASK +0.4 and +0.5, LAK −0.2 and −2.4, HLE17 −0.3 and −1.7, and r²SCAN −0.6 and −2.5. All were low for oxides with empty d shells, and TASK averaged −0.7 in oxides and fluorides. VASP gives the levels, and our own scripts find the band edges. Any check in GPAW calls Libxc through a wrapper of our own for LAK and HLE17, and makes some of its PAW files afresh."}, "values": {"band_gap_in_mTASK_in_eV": 5.83, "excess_of_the_least_direct_gap_over_the_band_gap_in_mTASK_in_eV": 0.04}, "structure": {"origin_choice": 2, "cell": {"a": 4.119, "c": 6.947}, "sites": [["La", "2c", 0.25, 0.25, 0.1744], ["O", "2a", 0.75, 0.25, 0], ["Cl", "2c", 0.25, 0.25, 0.6317]], "relaxed_in": "r²SCAN", "starting_structure": "a measured one from the Crystallography Open Database"}, "notes_on_the_results": {"notes": ["Band gap in mTASK, by VASP, on the structure that r²SCAN gave: 5.83 eV, indirect, from a point near k = (0.23, 0, 0.5) to Γ. The least direct gap is 5.87 eV, at Γ. Here k is in the reciprocal axes of the conventional cell.", "Band gap in r²SCAN itself, by our DFT code in the ground state: 4.56 eV, direct, at Γ."]}, "run_times": {"this_calculation": ["VASP, mTASK ground state and band-edge search (6 atoms, 72 k-points): 2.4 min on 16 vCPUs (AMD EPYC)."]}}